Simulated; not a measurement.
{"formula": "RbCaFe4As4", "space_group": "P4/mmm", "property": "barrier to an atom's migration", "of": {"atom": "As", "mechanism": "interstitial", "path": "the easiest"}, "method": {"name": "r²SCAN in a supercell, on paths from nudged elastic bands in the learned potential PET-OMat", "program": "The DFT code, with UPET 0.3.1 and ASE 3.30 for the paths", "known_error": ""}, "notes": ["The barrier is the least energy, above the lowest form of one isolated interstitial, at which the hops that were found join into an endless path. The energy to make the interstitial, its binding to other defects, and zero-point motion are left out.", "The supercell has 80 atoms and repeats every 11.1 Å, with the crystal's lattice held. The interstitial is neutral, since the crystal is a metal.", "The potential's own figures, the hops' lengths and the size corrections come from structures that the learned potential PET-OMat relaxed and DFT didn't. The potential was trained on PBE.", "Each energy has its own size correction, for the strain between the defect and its periodic copies, which the potential finds in a cell of 320 atoms.", "The limiting hop is that of DFT's path, and needn't be the one that sets the potential's own barrier.", "The search follows a limited number of forms and hops, and can miss a lower path.", "Fixed settings of the search for hops, unless a run says otherwise: BFGS relaxes the defect's forms to 0.015 eV/Å or for 150 steps, whichever comes first. Each hop is first relaxed halfway along, in up to 5 of the roomiest ways past the atoms in between. Only hops that may bear on a barrier, and a few more, get a band, by one of those ways. Another way gets one only if its middle lies below that band's top, so a lower way can be missed. A band starts with 5 to 9 images between its ends, and has springs of 1 eV/Å² and the improved tangent. FIRE moves it to 0.3 eV/Å or for 25 steps, and then, with its top image climbing and looser limits for the others, to 0.04 eV/Å or for 80 steps. A band that passes a resting place is split there. A top image that hasn't settled is then moved on its own, by BFGS. A hop is given up if its ends relax to other places, if over 0.12 eV/Å is left on its top image, or if an atom jumps over 2.2 Å between images. In a larger cell BFGS relaxes each form and saddle to 0.01 eV/Å or for 110 steps, with a saddle kept from moving along its unstable mode, or along its band if none is found. It counts as lost there if its fastest atom's distance to one of its 4 nearest neighbours changes by over 0.3 Å. Any band still running 120 minutes into the search is stopped, and so is any relaxation at 180 minutes.", "Fixed settings of the denser bands in PET-OMat: up to 12 hops that still have no saddle, and may decide the easiest path or the barrier that was asked for, get such bands from two starts, and keep the lower. Those have 7 to 35 images between their ends, whatever number the run has set, and springs of 5 eV/Å². FIRE moves them whole for up to 250 steps, and only then do their top images climb, by BFGS. They are given up 220 minutes into the search, and in this potential the search's other two limits on time are 180 minutes longer than usual.", "Fixed settings of DFT's correction of a hop: it takes up to 10 quasi-Newton steps, which start from the potential's force constants and move no atom over 0.2 Å. They end once the next is predicted to change the energy by under 0.02 eV, or 0.06 after the last that is allowed, and that change is added. A saddle whose first forces reach 0.15 eV/Å (rms) is also tested by a step off it, if any step is left.", "The remaining notes are on the crystal's structure and ground state.", "r²SCAN puts the magnetic metals Cr, Fe and Co too low in energy beside many of their compounds, so one that has been made can seem unstable, most of all where that element is among its competing phases.", "In square sheets of Fe in tetrahedra, r²SCAN gives moments that are too large, and often a gap. Real crystals with such sheets are mostly metals, with smaller moments or, as in FeSe and LiFeAs, no magnetic order.", "r²SCAN can give a metal moments that are too large, or that the real one lacks, and can choose the wrong order."], "caution": "Some of these results are doubtful; see the notes after them.", "values": {"barrier_eV": 0.89, "path_crosses_the_crystal": "in the ab plane", "hops_calculated_in_DFT": [{"between": "two like interstitial sites", "atoms_move_by_Å": [2.76, 2.76], "saddle_above_the_lowest_form_eV": 0.89}, {"between": "two like interstitial sites", "atoms_move_by_Å": [2.77, 2.76], "saddle_above_the_lowest_form_eV": 1.34}], "neighbours_of_the_atom_that_moves_farthest": {"at_the_limiting_saddle": "2 Fe at 2.30 to 2.37 Å and 1 As at 2.35 Å", "nearest_other_atom_there": "As at 2.92 Å", "nearest_Fe_there_had_they_not_moved": "1.88 to 2.58 Å", "nearest_Fe_when_it_is_on_its_lattice_site": "4 at 2.41 Å"}, "size_correction_in_the_barrier_eV": -0.04, "by_the_learned_potential_alone": {"barrier_eV": 1.13, "energies_along_the_limiting_hop_without_size_correction_eV": [0.0, 0.36, 0.94, 1.18, 1.06, 1.18, 0.99, 0.34, 0.0], "limiting_hop_bows_by_Å": 0.8}}, "structure": {"cell": {"a": 3.911, "c": 13.468}, "sites": [["Rb", "1a", 0, 0, 0], ["Ca", "1d", 0.5, 0.5, 0.5], ["Fe", "4i", 0, 0.5, 0.272], ["As", "2g", 0, 0, 0.3804], ["As", "2h", 0.5, 0.5, 0.1669]], "relaxed_in": "r²SCAN", "starting_structure": "a calculated one from the Materials Project"}, "ground_state": {"method": "r²SCAN", "program": "dft", "energy_above_hull_meV_per_atom": 25, "magnetic_order": "antiferromagnetic"}, "notes_on_the_results": {"notes": ["As the potential relaxes it, without DFT, the interstitial is at (0.00, 0.00, 0.17), with 4 Fe at 2.45 Å, 5 As at 2.87 to 2.91 Å and 1 Rb at 3.17 Å.", "In the potential, and before any correction for the cell's size, the limiting hop has a resting place on the way, 0.11 eV below the saddle.", "The supercell's net moment is 2.6 μB with the interstitial at rest, and 1.1 at the saddle. Each was started from one pattern of spins, and other states of the spins or orbitals, which weren't searched, could shift the barrier.", "On the potential's interstitial and saddle, r²SCAN found forces of 0.49 eV/Å (rms). Relaxing them in r²SCAN moved atoms by up to 0.30 Å. That took 6 steps for the interstitial and 5 steps for the saddle.", "Of 4 candidate hops, the potential has a finished band for each. With no correction for the cell's size, it has the limiting hop's top at 1.18 eV. The lowest hops that this calculation left to the potential are one of 3.91 Å along a, with its top at 1.56 eV; one of 4.65 Å along c, at 1.73 eV by a path that bows 2.6 Å.", "No barrier is given for all three directions, since DFT didn't settle the saddle in 10 steps from the learned potential's structure.", "To the potential this lattice is stretched, with a mean tension of 2.1 GPa, which can shift its own values. PET-OMat takes no spins as input, and learned mostly from parallel ones.", "In the supercell the potential has 1.13 eV for the saddle that limits its own easiest path, and on the same structures, with no atom moved, a second potential, MACE-MPA-0, has 0.98 eV.", "The remaining notes are on the crystal's structure and ground state.", "In its magnetic order, a distortion strains the crystal by up to 1.7%, which is averaged out in the structure that is given."]}, "run_times": {"this_property": ["The learned potential PET-OMat, relaxations and nudged elastic bands for an interstitial's hops, then single points of the smaller cell in MACE-MPA-0 (81 atoms, at least 4 paths, minima and saddles relaxed again with 321 atoms): 5.6 min on 16 vCPUs (Intel Xeon).", "The learned potential PET-OMat, finite-difference Hessian to precondition DFT's steps, 3 runs (81 atoms): 49 to 79 s each on 4 vCPUs (AMD EPYC), summing to 3.4 min.", "r²SCAN single point, 25 runs (81 atoms, 36 k-points, spin-polarised): 4.2 to 53 min each on 16 vCPUs, summing to 5.8 h.", "Together these used 95 vCPU-hours."]}}